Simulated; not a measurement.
{"formula": "RbNa2Te4", "space_group": "C2/c", "property": "orbital make-up of the electronic states", "method": {"name": "r²SCAN+rVV10, with Löwdin's projections of the states", "program": "our DFT code", "known_error": "In our tests on 61 crystals, our DFT code and VASP agreed within 0.05 eV on a centre and 1 point on a share nine times in ten, but another choice of orbitals often changes a share by 10 to 60% of itself, and typically moves a centre by 0.1 eV, or by 0.3 for an early metal's d and 0.7 for a metal's p."}, "notes": ["Our DFT code projects the states on free atoms' orbitals, made orthogonal by Löwdin's method, and our own script averages over energy, so counts and shares are approximate.", "A shell's centre is the mean energy of the middle 80% of its filled states, over all its element's atoms, and its marks are the means around their 10% and 90% points. Its count includes its share of the bonds, so a formally empty shell has one too.", "Energies are from the Fermi level, and states are counted down to −17 eV. A shell may have gaps between its marks, so its centre is a mean and needn't be a level. Weight in a distant band can pull a mark far out, and the centre too.", "Densities of states are of both spins, and are converged to about 5%, except beside narrow peaks and in dips. Those at the Fermi level are averaged over about 0.1 eV, so beside a steep edge they take in its tail.", "The empty d shell of Rb isn't projected on, though those of Ca, Sr and Ba are. So the other atoms' figures take in part of that weight, and can read up to about a fifth higher than they would beside one of those three.", "The rest of the states lies in shells that aren't named, such as most elements' outer s, or in no orbital, as between the atoms. Most metals' empty p shells aren't projected on, so their neighbours' counts and shares take in part of that weight.", "These states are calculated without spin–orbit coupling, which would split Rb 4p and Te 5p."], "structure": {"cell": {"a": 20.758, "b": 5.028, "c": 9.345, "beta": 103.3}, "sites": [["Rb", "4e", 0, 0.1176, 0.25], ["Na", "8f", 0.2455, 0.4761, 0.6238], ["Te", "8f", 0.1361, 0.3945, 0.821], ["Te", "8f", 0.1399, 0.0127, 0.0691]], "relaxed_in": "r²SCAN+rVV10", "starting_structure": "a calculated one from the Alexandria database"}, "values": {"filled_shells": {"Rb 4p": {"electrons_per_atom": 6.0, "centre_eV": -11.31, "lower_mark_eV": -11.7, "upper_mark_eV": -11.0}, "Te 5s": {"electrons_per_atom": 1.9, "centre_eV": -10.66, "lower_mark_eV": -12.0, "upper_mark_eV": -7.7}, "Te 5p": {"electrons_per_atom": 4.5, "centre_eV": -2.16, "lower_mark_eV": -4.3, "upper_mark_eV": -0.6}}, "states_at_the_fermi_level_per_eV_per_atom": 0.34, "mean_states_per_eV_per_atom_in_ranges_from_the_fermi_level": {"−1.5 to 0 eV": 0.59, "−0.3 to 0 eV": 0.37, "0 to 0.3 eV": 0.26, "0 to 1.5 eV": 0.11}, "shares_at_the_fermi_level_percent": {"Te 5p": 95, "Te 5s": 3, "the rest": 3}, "states_at_the_fermi_level_per_eV_per_atom_of_its_element": {"Te 5s": 0.015, "Te 5p": 0.56}}, "ground_state": {"method": "r²SCAN+rVV10", "program": "our DFT code", "energy_above_hull_meV_per_atom": 73, "magnetic_order": "none"}, "notes_on_the_results": {"notes": ["Within 1.5 eV of the Fermi level the density of states, per eV and atom and averaged over about 0.1 eV, is highest (1.04) at −0.85 eV. It stays above half of that from −1.13 to −0.48 eV. Unaveraged, it is under 0.002, as in a gap or a very light band, from about +0.80 to +1.30 eV."]}, "run_times": {"this_property": ["Our DFT code, r²SCAN+rVV10 single point with density of states (14 atoms, 196 k-points, 1,568-point k-mesh for the density of states): 64 s on 16 vCPUs (AMD EPYC)."]}}